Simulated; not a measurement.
{"formula": "SrPdGe", "space_group": "I4_1md", "property": "optical response and colour of a metal", "method": {"name": "r²SCAN", "program": "dft", "known_error": "In our tests on 21 metals, its reflectance near 633 nm missed the measured one by 4 percentage points in the median, but by 19 to 28 in copper, TiN and AuAl₂, and in an earlier test by 38 in VN."}, "notes": ["The spectrum is that of independent particles, without local fields or spin–orbit coupling. The free electrons' damping isn't calculated, but taken as 0.1 eV. The transitions between bands are smeared by 0.1 eV, and their lifetimes, which would smooth peaks and dips, are left out.", "The lowest plasmon is taken as the first energy at which ε₁ rises through zero with an ε₂ under 2, or under 5 if that zero is sharp. The strongest peak of energy loss can lie far higher. Over 8 eV ε₁ often grazes zero, so the plasmon can be many eV wide, and another zero could have counted. Its energy hasn't been tested against measurement."], "structure": {"cell": {"a": 4.504, "c": 14.232}, "sites": [["Sr", "4a", 0, 0, 0], ["Pd", "4a", 0, 0, 0.4104], ["Ge", "4a", 0, 0, 0.5828]], "relaxed_in": "r²SCAN", "starting_structure": "a calculated one from the Alexandria database"}, "values": {"unscreened_plasma_energy_of_free_electrons_eV": 2.81, "least_unscreened_plasma_energy_over_polarisations_eV": 2.75, "polarisation_of_plasmon_and_onset": "none, as they are those of the mean ε", "lowest_plasmon_eV": 12.48, "interband_onset_eV": null, "reflectance_percent": {"450 nm": 48, "550 nm": 51, "633 nm": 50, "650 nm": 49}, "permittivity_at_633_nm": {"ε1": -3.3, "ε2": 11}, "dip_in_reflectance": {"wavelength_nm": 410, "reflectance_percent": 40}, "interband_ε2": {"0.5 eV": 45, "0.75 eV": 55, "1 eV": 40, "1.25 eV": 32, "1.5 eV": 16, "2 eV": 11, "3 eV": 5.7, "5 eV": 4.2}, "plasmonic_quality_−ε1/ε2_at_633_nm": 0.29, "colour_CIELAB": {"L*": 77, "a*": -3, "b*": 3, "C*": 4}, "sunlight_absorbed_by_an_opaque_piece_percent": 45, "daylight_through_a_10_nm_film_percent": 35, "width_of_hyperbolic_range_eV": 0.0, "absorption_of_a_small_sphere_in_water_um2_per_um3": {"400 to 700 nm": 23, "700 to 1350 nm": 8.1}, "mean_interband_ε2_from_800_to_2500_nm": 39}, "ground_state": {"method": "r²SCAN", "program": "dft", "energy_above_hull_meV_per_atom": 34, "magnetic_order": "none"}, "notes_on_the_results": {"notes": ["A reflectance is a flat surface's at normal incidence, and the colour is that of its mirror reflection in daylight. They and ε are means over polarisations. The film is free-standing, and the sunlight is AM1.5G. The sphere is far smaller than the wavelength, and a value for a range is a mean over photon energy. The dip is the lowest clear local minimum from 390 to 750 nm, and its place is only rough.", "The crystal is so anisotropic that the film is calculated from the whole tensor of ε, and not from its mean. The film's value is the daylight that passes through flat grains which are much wider than the wavelength, averaged over all their orientations, for unpolarised light that falls face on. A single crystal 10 nm thick would pass 33 to 41%, depending on its orientation. A film whose grains are far smaller than its thickness would pass 36%, by Bruggeman's effective medium. We haven't tested either model of the grains against a measured film, and grains of a size between them can give a value outside both.", "The free electrons' plasma energy is 2.81 eV (2.8 across c and 2.9 along c). The mean ε₁ first rises through zero at 0.33 eV, but with an ε₂ of 36 that is too damped to count as a plasmon. The lowest zero that is sharp, or has little loss, is the plasmon at 12.48 eV.", "Up to 8 eV, the mean ε₂ of the transitions between bands has local peaks of 56 at 0.7 eV, 7.7 at 3.3 eV and 6.3 at 4.3 eV. It is already over 1 at 0.3 eV, the lowest energy that is looked at, so no onset is given. A clear window, in which it stays under 1 just above the plasmon, is looked for only where the plasmon lies under 5 eV.", "At 633 nm, by axis, ε is 3.9 + 9.8i across c and −18 + 15i along c. Depending on the polarisation, it reflects 37% across c and 76% along c, a contrast of 40 points by the unrounded values.", "Between 0.5 and 5 eV, a small sphere of it in water absorbs with its most prominent peak at 3.57 eV, where its cross-section for each volume is 66 μm² per μm³ and ε is −2.6 + 3.4i for the polarisation that absorbs most. The sphere's plasmon needs ε₁ near −3.5 and a small ε₂.", "From 1.60 eV to 3.39 eV, ε₁ is negative for one polarisation and positive for another, and that is the widest of several such stretches. But to count as hyperbolic it has to be larger in size than ε₂ in both, and no such range is 0.05 eV wide. Within that stretch it comes nearest at 3.08 eV, where ε is 3.4 + 7.3i across c and −4.5 + 3.9i along c.", "The remaining notes are on the crystal's structure and ground state.", "The crystal lies 34 meV per atom above another structure of this formula, one from Alexandria in space group P2_1/c."]}, "run_times": {"this_property": ["r²SCAN single point with independent-particle optics (6 atoms, 400 k-points, 200-point k-mesh for the optics, 105 bands, k·p interpolation between the k-points): 34 s on 4 vCPUs (AMD EPYC)."]}}